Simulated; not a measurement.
{"formula": "CsNa2Bi", "space_group": "Pmmn", "property": "refractive index and optical absorption", "method": {"name": "r²SCAN+rVV10 by independent particles, moved to HSE06's gap, without excitons, local fields, phonons or spin–orbit coupling", "program": "dft", "known_error": "In our test on PbTe, whose gap spin–orbit coupling nearly closes, this method falsely made it a solar cell of 28% efficiency."}, "notes": ["If p, d or f levels of Bi form a band edge, spin–orbit coupling mixes them, which can shrink the spread between polarisations.", "The onsets share the error of HSE06's gap. In our tests on 56 compounds of Tl, Pb or Bi, HSE06 without spin–orbit coupling missed the measured gap by 0.5 eV on average, and was usually too wide.", "The remaining notes are on the crystal's structure and ground state.", "The ground state's two gaps alone don't show whether spin–orbit coupling has inverted the bands.", "Without spin–orbit coupling, the gap in r²SCAN+rVV10 of a compound of Pb, Bi or Po can be far wider than the real one, as it is in PbTe and Bi₂Te₃.", "With spin–orbit coupling a gap in r²SCAN+rVV10 is usually too narrow, unless the bands are inverted, so it needn't be nearer the real one than the gap without."], "caution": "Some of these results are doubtful; see the notes after them.", "values": {"refractive_index_at_long_wavelengths": 2.88, "electronic_permittivity": 8.3, "refractive_index_at_589_nm": 3.53, "refractive_index_at_589_nm_by_polarisation": {"along a": 3.74, "along b": 3.35, "along c": 3.55}, "birefringence_at_long_wavelengths": 0.172, "birefringence_at_589_nm": 0.392, "abbe_number": null, "onset_of_direct_absorption_at_1_per_μm_eV": 0.74, "onset_above_band_gap_eV": 0.26, "onset_of_direct_absorption_at_10_per_μm_eV": 1.81, "direct_absorption_at_589_nm_per_μm": 18, "efficiency_of_an_ideal_solar_cell_0.5_μm_thick_by_direct_absorption_percent": 12.2}, "structure": {"origin_choice": 2, "cell": {"a": 5.469, "b": 7.731, "c": 7.537}, "sites": [["Cs", "2a", 0.25, 0.25, 0.0962], ["Na", "4e", 0.25, 0.0384, 0.61], ["Bi", "2b", 0.25, 0.75, 0.3033]], "relaxed_in": "r²SCAN+rVV10", "starting_structure": "a calculated one from the Alexandria database"}, "ground_state": {"method": "r²SCAN+rVV10", "program": "dft", "energy_above_hull_meV_per_atom": 3, "magnetic_order": "none"}, "notes_on_the_results": {"notes": ["Spin–orbit coupling takes much of HSE06's gap, so this spectrum, which lacks it, may be far from the real one.", "Every transition is moved up by 0.06 eV, which makes the least direct gap 0.49 eV, as in HSE06. That is also its band gap, to within 0.02 eV.", "The transition across r²SCAN+rVV10's least direct gap, at Γ, is allowed: its Kane energy 2|p|²/m is 1.58 eV, as a mean over polarisations (4.7 along a, 0.00 along b and 0.00 along c).", "Some polarisation reaches 1 per μm at 0.52 eV, and at 0.85 eV all of them do, a spread of 0.33 eV. By axis, it is first reached at 0.52 eV along a, 0.85 eV along b and 0.79 eV along c.", "Up to 7 eV, the mean ε₂, smoothed by 0.1 eV, has a peak of 13 at 2.6 eV.", "Light of 589 nm lies above the direct gap, so the index there is the real part of a complex one, which we haven't tested and which can change fast with the wavelength. The mean index doesn't rise from 656 nm to 486, where it is 3.31 and 3.25, so it has no Abbe number.", "Sunlight (AM1.5G) offers 66.8 mA/cm² above the band gap of 0.48 eV, of which a film 500 nm thick on a mirror, with no reflection at its front, absorbs 60.3. With only the radiative loss of a perfect absorber with that gap, a film's efficiency would be 12.2%.", "Spin–orbit coupling, which is left out, narrows the least direct gap by 0.41 eV, and may move the onsets by as much. A solar cell's efficiency could be far from this one.", "Spin–orbit coupling may invert these bands, which would make this spectrum's edge false."]}, "run_times": {"this_property": ["HSE06 single point with band energies (8 atoms, 54 k-points, bands at 6 k-points): 26 s on 16 vCPUs (Intel Xeon).", "r²SCAN+rVV10 single point with independent-particle optics (8 atoms, 120 k-points, 60-point k-mesh for the optics, 96 bands, k·p interpolation between the k-points): 55 s on 4 vCPUs (Intel Xeon).", "r²SCAN+rVV10 single point with independent-particle optics (8 atoms, 120 k-points, 1 k-point for the optics, 12 empty bands): 30 s on 4 vCPUs (Intel Xeon).", "Together these used 13 vCPU-minutes."]}}